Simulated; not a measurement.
{"formula": "KB3O5", "space_group": "P2_1/c", "property": "relaxed structure and ground state", "method": {"name": "PBEsol", "program": "dft", "in_general": "The crystal is relaxed with density functional theory in a plane-wave PAW code, using PBEsol, a GGA functional, with spin. DFT starts from a learned potential's guess (PET-MAD or PET-OMat) where that lies near the starting structure, and from the starting structure too where the guess goes far. A few collinear magnetic orders are tried wherever a moment survives, and the relaxation keeps the starting symmetry unless such an order lowers it. All this is at 0 K, for perfectly ordered crystals, without zero-point energy, spin–orbit coupling, a Hubbard U or long-range dispersion forces."}, "values": {"volume_Å3_per_atom": 12.15, "density_g_per_cm3": 2.3, "formation_energy_eV_per_atom": -2.476, "band_gap_eV": 5.28, "least_direct_gap_eV": 5.28, "magnetic_order": "none"}, "structure": {"cell": {"a": 9.331, "b": 6.668, "c": 21.142, "beta": 94.14}, "sites": [["K", "4e", 0.0701, 0.0356, 0.2596], ["K", "4e", 0.2353, 0.6951, 0.5365], ["K", "4e", 0.4049, 0.6825, 0.383], ["B", "4e", 0.0152, 0.2015, 0.1122], ["B", "4e", 0.1078, 0.1422, 0.899], ["B", "4e", 0.1493, 0.0043, 0.4201], ["B", "4e", 0.1991, 0.0752, 0.6671], ["B", "4e", 0.2562, 0.2418, 0.5712], ["B", "4e", 0.331, 0.2493, 0.9636], ["B", "4e", 0.3528, 0.6978, 0.2161], ["B", "4e", 0.4184, 0.0089, 0.2802], ["B", "4e", 0.4873, 0.21, 0.3724], ["O", "4e", 0.0202, 0.0035, 0.8686], ["O", "4e", 0.0665, 0.1562, 0.3901], ["O", "4e", 0.0788, 0.1934, 0.6691], ["O", "4e", 0.1141, 0.6933, 0.9137], ["O", "4e", 0.1196, 0.1865, 0.0632], ["O", "4e", 0.2192, 0.9223, 0.7089], ["O", "4e", 0.2306, 0.0959, 0.9344], ["O", "4e", 0.2696, 0.0474, 0.458], ["O", "4e", 0.2982, 0.118, 0.6225], ["O", "4e", 0.3233, 0.8645, 0.2585], ["O", "4e", 0.3601, 0.2076, 0.0315], ["O", "4e", 0.3858, 0.0899, 0.3387], ["O", "4e", 0.3921, 0.7275, 0.6544], ["O", "4e", 0.4663, 0.23, 0.9327], ["O", "4e", 0.4652, 0.5704, 0.2489]], "relaxed_in": "PBEsol", "starting_structure": "one from the Crystallography Open Database (Filatov et al., 2004), in which we moved two misplaced O atoms to complete its borate groups", "before_relaxation": {"space_group": "P2_1/c", "cell": {"a": 9.319, "b": 6.648, "c": 21.094, "beta": 94.38}, "sites": [["K", "4e", 0.0681, 0.0364, 0.2601], ["K", "4e", 0.2305, 0.6987, 0.5378], ["K", "4e", 0.4034, 0.6857, 0.3836], ["B", "4e", 0.0176, 0.2026, 0.112], ["B", "4e", 0.106, 0.1423, 0.9003], ["B", "4e", 0.1471, 0.0038, 0.4208], ["B", "4e", 0.2006, 0.0729, 0.6672], ["B", "4e", 0.255, 0.2394, 0.5708], ["B", "4e", 0.3315, 0.2496, 0.9634], ["B", "4e", 0.3526, 0.7031, 0.2159], ["B", "4e", 0.4161, 0.0157, 0.279], ["B", "4e", 0.4854, 0.2147, 0.3722], ["O", "4e", 0.0178, 0.0047, 0.8698], ["O", "4e", 0.0616, 0.157, 0.3927], ["O", "4e", 0.0824, 0.194, 0.6693], ["O", "4e", 0.1127, 0.6931, 0.9129], ["O", "4e", 0.1206, 0.1919, 0.0627], ["O", "4e", 0.2214, 0.916, 0.7075], ["O", "4e", 0.2298, 0.0962, 0.9343], ["O", "4e", 0.2695, 0.0461, 0.4576], ["O", "4e", 0.2992, 0.1155, 0.6224], ["O", "4e", 0.3292, 0.8743, 0.2507], ["O", "4e", 0.36, 0.2093, 0.0316], ["O", "4e", 0.3835, 0.098, 0.3376], ["O", "4e", 0.3934, 0.7232, 0.6542], ["O", "4e", 0.4656, 0.2299, 0.9328], ["O", "4e", 0.4668, 0.5771, 0.2489]]}}, "notes_on_the_results": {"notes": ["Relaxed KB₃O₅: space group P2_1/c, 108 atoms in the primitive cell, 12.15 Å³ per atom, 2.30 g/cm³", "Neighbours: K1 has 7 O (6 at 2.61 to 2.88 and 1 at 3.30 Å) [2 more O at 3.55 to 3.59 Å]. K2 has 10 O (7 at 2.81 to 2.93 and 3 at 3.38 to 3.47 Å) [1 more O at 3.79 Å]. K3 has 10 O at 2.74 to 3.45 Å [1 more O at 3.79 Å]. B1, B6 and B7 have 4 O at 1.47 to 1.49 Å. B2, B3, B4, B5, B8 and B9 have 3 O at 1.35 to 1.41 Å. O1, O5, O6 and O15 have 2 B at 1.35 to 1.48 Å (122 to 130° apart) and 1 K at 2.79 to 3.02 Å. O2, O12 and O13 have 2 B at 1.36 to 1.47 Å (119 to 122° apart) and 2 K (1 at 2.81 to 2.88 and 1 at 3.30 to 3.46 Å). O3, O4, O7 and O11 have 2 B at 1.36 to 1.49 Å (118 to 133° apart) and 2 K at 2.61 to 2.95 Å. O8 and O9 have 2 B at 1.36 to 1.47 Å (119 to 123° apart) and 2 K at 2.91 to 3.38 Å. O10 has 2 B at 1.37 and 1.47 Å (126° apart) and 2 K at 2.63 and 2.95 Å. O14 has 2 B at 1.36 and 1.47 Å (125° apart) and 2 K at 2.82 and 2.98 Å. The shortest K–B distance is 3.09 Å and K–K 3.59 Å.", "DFT ends in this structure both from the starting structure and from a learned potential's guess.", "Formation energy: −2.476 eV per atom, from bcc K (space group Im-3m), α-rhombohedral B (space group R-3m) and O₂ molecules.", "Magnetism: no moments survive from a start with parallel spins.", "Band gap (PBEsol): 5.28 eV, direct, at Γ."]}, "run_times": {"this_calculation": ["The learned potential PET-MAD, first guess at the structure, which DFT may not use (108 atoms): 45 s on 4 vCPUs (AMD EPYC).", "PBEsol single point, 3 runs (108 atoms): from 20 s to 47 s (both of those: 8 k-points, spin-polarised) on 16 vCPUs (AMD EPYC), summing to 94 s.", "PBEsol relaxation, 2 runs (108 atoms, 7 steps): 18 s (9 k-points) and 25 s (8 k-points) on 16 vCPUs (AMD EPYC).", "PBEsol single point with band energies, 2 runs (108 atoms, 8 k-points): 18 s (bands at 5 k-points) and 3.4 min (bands at 54 k-points) on 16 vCPUs.", "Together these used 98 vCPU-minutes."]}}